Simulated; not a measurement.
{"material": "Au(111) on BaF₂(111) (fluorite structure)", "family": "metal films on oxides and halides", "design": {"metal": "Au(111)", "substrate": "BaF2(111)"}, "interface": "Au(111) on BaF₂(111) (fluorite structure)", "metal_structure": "fcc", "model": "A clean film on a clean face, at 0 K. It is strained to a common cell with at least six of its atoms to a layer, and never to a smaller one or a multiple of that, even where the two lattices match, so it usually meets the face at many different sites. The work of adhesion is the work to part them, or twice the metal's surface energy if that is less. The contact angle follows from it by the Young–Dupré equation.", "method": "r²SCAN+rVV10 with PAW at 450 eV, in the DFT code. The learned potential PET-MAD searched for the face's reconstruction and the film's placing, and DFT relaxed the lowest that it found, with the ceramic's lower half held and the film's outer layers rigid. There is no dipole correction. Each material's crystal and surface energy, and an insulator's band edges, were calculated once beforehand, and aren't among this design's timed runs.", "check_against_measurements": {"summary": "The work of adhesion was compared with published wetting, mostly read at second hand (Harding 1970, Ogino 1973, Li 1992, Gladkikh 2015, and others). Nearly all is of liquid drops, whose works were divided by 0.78, the median ratio of the liquids' measured tensions to the calculated surface energies. On 46 pairs, changes were 0.73 J/m² off, against 0.84 for predicting none, but changes of substrate alone were no better than predicting none, and Fe, Co and Ni on silica came out about 1 J/m² too low. So the least change is supported only for a change of metal. A single contact angle, fitted to all pairs, does better, at 0.60. Pairs that reacted in the laboratory were left out, though some are allowed here, such as Ti on MgO. The angle was not scored, and the height and the barrier are unchecked. Three pairs that were found later, on Y₂O₃ and BaTiO₃, were missed by 0.4 to 0.6 J/m², and leave those figures nearly as they are. Only 16 of the listed crystals were compared, so the rest are unchecked, as are films of Sb, Bi and compounds.", "properties": {"work of adhesion": {"bar": "missed, with an error in a change of 0.73 J/m² where at most 0.45 was allowed, and 73% of signs right where 80% were needed", "least_change_taken_as_resolved": "0.8 J/m²"}}, "failed": {"a work of adhesion's change between two substrates": "an error in a change of 0.68 J/m², against a bar of 0.45 and 0.60 for predicting no change"}}, "work_of_adhesion_J_per_m2": 0.45, "work_to_part_J_per_m2": 0.45, "work_to_part_before_sides_relax_J_per_m2": 0.46, "work_to_part_by_PET_MAD_J_per_m2": 0.18, "given_back_as_sides_relax_J_per_m2": {"film": 0.0, "ceramic": 0.0}, "contact_angle_degrees": 129, "metal_surface_energy_J_per_m2": 1.22, "ceramic_surface_energy_mean_of_both_faces_J_per_m2": 0.43, "first_layer_above_highest_ceramic_atom_angstrom": 2.66, "first_layer_to_nearest_ceramic_atom": {"Au–F": {"least_angstrom": 2.6, "mean_angstrom": 3.18, "film_atoms": 9, "film_atoms_near_the_least": 1, "near_means_within_angstrom": 0.35}, "Au–Ba": {"least_angstrom": 3.6, "mean_angstrom": 3.9, "film_atoms": 9, "film_atoms_near_the_least": 7, "near_means_within_angstrom": 0.35}}, "in_the_top_angstrom_of_a_cell_of_the_bare_face": "1 F and 1 Ba", "area_angstrom2": 65.8, "film_principal_strains": [0.0018, 0.0018], "angle_as_laid_between_film_shortest_in_plane_bond_and_face_shortest_repeat_degrees": 0.0, "k_mesh": [4, 4, 1], "electron_barrier_with_HSE06_edges_eV": 4.5, "ceramic_HSE06_gap_on_its_mesh_eV": 8.87, "barrier_range_over_the_middle_atoms_eV": 0.02, "barrier_definition": "The bulk's HSE06 conduction edge, lined up on the electrostatic potential at the slab's middle atoms, less the slab's r²SCAN+rVV10 Fermi level. The range is the span of those atoms' line-ups. That span is between single sites of a thin, relaxed slab, and isn't the mean's error. In 173 test designs the innermost atoms alone moved the mean by at most about 0.25 eV.", "bulk_HSE06_and_r2SCAN_edges_seconds_on_16_CPUs": 5, "structure_relaxed_by_PET_MAD": {"cell_angstrom": [[4.357, 7.546, 0.0], [-8.714, 0.0, 0.0], [0.0, 0.0, 29.771]], "elements": ["F", "F", "F", "F", "Ba", "Ba", "Ba", "Ba", "F", "F", "F", "F", "F", "F", "F", "F", "Ba", "Ba", "Ba", "Ba", "F", "F", "F", "F", "F", "F", "F", "F", "Ba", "Ba", "Ba", "Ba", "F", "F", "F", "F", "Au", "Au", "Au", "Au", "Au", "Au", "Au", "Au", "Au", "Au", "Au", "Au", "Au", "Au", "Au", "Au", "Au", "Au", "Au", "Au", "Au", "Au", "Au", "Au", "Au", "Au", "Au", "Au", "Au", "Au", "Au", "Au", "Au", "Au", "Au", "Au"], "positions_angstrom": [[0.006, 2.515, 5.5], [2.184, 6.288, 5.5], [-4.351, 2.515, 5.5], [-2.173, 6.288, 5.5], [-2.176, 1.257, 6.322], [0.002, 5.03, 6.322], [-6.533, 1.257, 6.322], [-4.355, 5.03, 6.322], [-4.351, 0.0, 7.232], [-2.172, 3.774, 7.232], [-8.708, 0.0, 7.232], [-6.529, 3.774, 7.232], [-2.177, 1.259, 8.972], [0.002, 5.032, 8.972], [-6.534, 1.259, 8.972], [-4.355, 5.032, 8.972], [-4.357, 0.0, 9.886], [-2.178, 3.773, 9.886], [0.0, 0.0, 9.886], [2.178, 3.773, 9.886], [0.004, 2.516, 10.807], [2.182, 6.29, 10.811], [-4.354, 2.517, 10.804], [-2.176, 6.29, 10.806], [0.002, 7.548, 12.554], [-2.173, 3.776, 12.547], [-4.351, 7.55, 12.556], [-6.532, 3.774, 12.554], [-0.001, 2.52, 13.458], [2.18, 6.291, 13.468], [-4.35, 2.52, 13.452], [-2.177, 6.287, 13.458], [-2.175, 1.266, 14.266], [0.0, 5.03, 14.272], [-6.526, 1.261, 14.284], [-4.348, 5.028, 14.267], [-6.466, 6.328, 17.108], [-0.655, 6.326, 17.04], [-3.562, 11.361, 17.042], [-3.563, 6.327, 17.048], [2.247, 11.359, 17.037], [-5.016, 8.842, 17.049], [-0.657, 11.361, 17.038], [0.797, 8.842, 17.038], [-2.112, 8.841, 16.993], [-6.469, 8.008, 19.508], [-0.663, 8.004, 19.466], [-7.925, 5.483, 19.506], [-3.559, 8.004, 19.475], [-2.111, 5.486, 19.487], [-5.016, 10.518, 19.487], [-5.011, 5.483, 19.507], [0.793, 10.517, 19.484], [-2.111, 10.512, 19.467], [2.242, 9.674, 21.904], [-0.663, 9.674, 21.904], [0.79, 7.159, 21.904], [-3.567, 9.674, 21.904], [-2.115, 7.159, 21.904], [-0.663, 4.643, 21.904], [-5.02, 7.159, 21.904], [-3.567, 4.643, 21.904], [-6.472, 4.643, 21.904], [-6.472, 6.32, 24.271], [-0.663, 6.32, 24.271], [-3.567, 11.351, 24.271], [-3.567, 6.32, 24.271], [2.242, 11.351, 24.271], [-5.02, 8.836, 24.271], [-0.663, 11.351, 24.271], [0.79, 8.836, 24.271], [-2.115, 8.836, 24.271]]}, "structure_relaxed_by_DFT": {"cell_angstrom": [[4.357, 7.546, 0.0], [-8.714, 0.0, 0.0], [0.0, 0.0, 29.771]], "elements": ["F", "F", "F", "F", "Ba", "Ba", "Ba", "Ba", "F", "F", "F", "F", "F", "F", "F", "F", "Ba", "Ba", "Ba", "Ba", "F", "F", "F", "F", "F", "F", "F", "F", "Ba", "Ba", "Ba", "Ba", "F", "F", "F", "F", "Au", "Au", "Au", "Au", "Au", "Au", "Au", "Au", "Au", "Au", "Au", "Au", "Au", "Au", "Au", "Au", "Au", "Au", "Au", "Au", "Au", "Au", "Au", "Au", "Au", "Au", "Au", "Au", "Au", "Au", "Au", "Au", "Au", "Au", "Au", "Au"], "positions_angstrom": [[0.006, 2.515, 5.5], [2.184, 6.288, 5.5], [-4.351, 2.515, 5.5], [-2.173, 6.288, 5.5], [-2.176, 1.257, 6.322], [0.002, 5.03, 6.322], [-6.533, 1.257, 6.322], [-4.355, 5.03, 6.322], [-4.351, 0.0, 7.232], [-2.172, 3.774, 7.232], [-8.708, 0.0, 7.232], [-6.529, 3.774, 7.232], [-2.177, 1.259, 8.972], [0.002, 5.032, 8.972], [-6.534, 1.259, 8.972], [-4.355, 5.032, 8.972], [-4.357, 0.0, 9.886], [-2.178, 3.773, 9.886], [0.0, 0.0, 9.886], [2.178, 3.773, 9.886], [-0.001, 2.516, 10.811], [2.179, 6.289, 10.814], [-4.356, 2.516, 10.809], [-2.179, 6.288, 10.811], [-0.012, 7.551, 12.552], [-2.177, 3.774, 12.551], [-4.344, 7.553, 12.555], [-6.537, 3.76, 12.552], [-0.006, 2.518, 13.464], [2.178, 6.288, 13.464], [-4.351, 2.518, 13.458], [-2.178, 6.282, 13.464], [-2.182, 1.258, 14.258], [0.001, 5.032, 14.26], [-6.531, 1.26, 14.344], [-4.358, 5.027, 14.257], [-6.44, 6.34, 17.063], [-0.628, 6.337, 16.999], [-3.537, 11.374, 17.0], [-3.537, 6.338, 17.011], [2.272, 11.369, 17.003], [-4.99, 8.854, 17.011], [-0.63, 11.374, 16.999], [0.825, 8.853, 16.999], [-2.081, 8.856, 16.937], [-6.464, 8.011, 19.401], [-0.661, 8.008, 19.365], [-7.92, 5.486, 19.398], [-3.549, 8.009, 19.372], [-2.103, 5.489, 19.383], [-5.008, 10.521, 19.383], [-5.004, 5.484, 19.401], [0.798, 10.518, 19.381], [-2.106, 10.51, 19.365], [2.223, 9.664, 21.731], [-0.682, 9.664, 21.731], [0.771, 7.149, 21.731], [-3.586, 9.664, 21.731], [-2.134, 7.149, 21.731], [-0.682, 4.633, 21.731], [-5.038, 7.149, 21.731], [-3.586, 4.633, 21.731], [-6.491, 4.633, 21.731], [-6.491, 6.31, 24.098], [-0.682, 6.31, 24.098], [-3.586, 11.341, 24.098], [-3.586, 6.31, 24.098], [2.223, 11.341, 24.098], [-5.038, 8.826, 24.098], [-0.682, 11.341, 24.098], [0.771, 8.826, 24.098], [-2.134, 8.826, 24.098]]}, "run_times": ["search of a film's placings with PET-MAD (72 atoms): 39 s on 16 vCPUs (AMD EPYC).", "r²SCAN+rVV10 relaxation of a slab, 5 runs (36 to 72 atoms): 25 to 309 s each on 16 vCPUs (AMD EPYC).", "r²SCAN+rVV10 levels of a slab (72 atoms): 91 s on 16 vCPUs (AMD EPYC)."]}